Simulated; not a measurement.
{"formula": "NaF", "space_group": "Fm-3m", "property": "the elastic constants, and the bulk, shear and Young's moduli, in a hybrid", "method": {"name": "small strains in a hybrid, starting from the crystal as relaxed in B3LYP", "program": "dft", "run_in": "B3LYP", "as_run": ["The DFT code strained the relaxed crystal in B3LYP. Its stresses are corrected for a coarse k-mesh by runs of r²SCAN."], "in_general": "The crystal is strained slightly along each independent direction, in the hybrid that relaxed it and its own magnetic order. Each cell's atoms are relaxed on a coarse k-mesh, and r²SCAN's change of stress on a fine one corrects for that, except in a magnetic or correlated insulator, or where a strain nearly closes r²SCAN's gap. The moduli are Hill's means at 0 K. The DFT code relaxes the crystal and each strained cell's atoms, and gives the stresses. Our own scripts combine them and fit the constants."}, "notes": ["The DFT code strained the relaxed crystal in B3LYP. Its stresses are corrected for a coarse k-mesh by runs of r²SCAN."], "values": {"bulk_modulus_in_GPa": 50, "shear_modulus_in_GPa": 33, "Young's_modulus_in_GPa": 80}, "structure": {"cell": {"a": 4.645}, "sites": [["Na", "4a", 0, 0, 0], ["F", "4b", 0.5, 0.5, 0.5]], "relaxed_in": "B3LYP", "starting_structure": "a measured one from the Crystallography Open Database"}, "notes_on_the_results": {"notes": ["Elastic constants in GPa (atoms relaxed under strains of about 1%): C₁₁ = 101, C₁₂ = 23.9, C₄₄ = 29.2.", "A polycrystal, by Hill's mean: bulk modulus 49.7 GPa, shear modulus 32.7 GPa, Young's modulus 80.5 GPa, Poisson's ratio 0.23.", "Held at the hybrid's lattice and not its own, and with its atoms relaxed, r²SCAN gives a bulk modulus of 46.7 GPa and a shear modulus of 32.9 GPa."]}, "run_times": {"this_calculation": ["r²SCAN relaxation in a fixed cell for the elastic constants, 3 runs (2 atoms, 9×9×9 k-mesh, 1 step): 2 to 4 s each on 4 vCPUs (AMD EPYC), summing to 10 s.", "B3LYP relaxation in a fixed cell for the elastic constants, 2 runs (2 atoms, 5×5×5 k-mesh, 1 step): 2 to 3 s each on 16 vCPUs.", "r²SCAN single point for the elastic constants, 4 runs (2 atoms): from 1 s (5×5×5 k-mesh) to 3 s (9×9×9 k-mesh) on 4 vCPUs (AMD EPYC), summing to 8 s.", "Together these used 2.5 vCPU-minutes."]}}